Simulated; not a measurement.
{"material": "amorphous SiO₂/largely crystalline HfO₂ with an oxide layer of Dy, at 10.9×10¹⁴ cations/cm²", "family": "thinner and thicker dipole layers between amorphous silica and largely crystalline hafnia", "design": {"dopant": "Dy", "codopant": null, "share": 50, "cations": 12}, "added_cations_1e14_per_cm2": {"Dy": 10.88}, "method": "Learned potentials made this structure. NEP89 quenched the two films, and PET-MAD relaxed them, and then, with every mass set to 25 u, melted the middle of the stack at 5000 K, held it at 3200 K for 4.5 ps, cooled it to 1400 K in 9 ps and then to 100 K, and relaxed it. r²SCAN in our DFT code at 500 eV (PAW, Γ point, dipole correction) then relaxed it for up to 12 steps, towards 0.12 eV/Å. Atoms tagged 0 stayed where the potentials put them, and those tagged 2 moved as one body. The undoped stacks' and crystalline oxides' values were calculated beforehand in our DFT code, with the same PAW files. A threshold shift is the vacuum step of a blank, which is the same stack with a layer of HfO₂, less this stack's. The learned potential is poor for open 4f shells, so it melted Y in place of Dy, and only the DFT relaxation tells the two apart. There Dy is trivalent, with its 4f electrons held in the core, so their levels are left out of the gap. The blank's layer has as many cations as this one. What HSE06 adds to the blank is taken from a blank with eight. No cell was tested for whether bonds still join the silica to the hafnia.", "check_against_measurements": "At this dose the method failed its check. With La, Al and Y, mean shifts from the blank were 0.37 V off, where predicting no shift gives 0.29, though the three came out in the measured order. From the stack with no layer, which wasn't the check's zero, they were 0.20 V off. The measured values were interpolated or scaled from other doses, and the other elements and quantities are unchecked at this one. Measured with Dy alone, in other stacks: about −0.25 V from a 1 nm cap, of which an unknown share reached the interface (Van Elshocht et al., Journal of Vacuum Science and Technology B 27, 209, 2009).", "limits": "There is no silicon channel, gate metal or fixed charge, and the layer was put at the interface by hand. The potentials have no explicit long-range electrostatics. PET-MAD's energies favour large dipoles more than r²SCAN's do, so it probably exaggerates differences between layers. The slab's free faces can set its gap. The melt's height is fixed by an assumed volume for each oxide, which the added thickness mostly repeats.", "note": "This is one small glass. Its step scatters from glass to glass by 0.6 to 1.2 V, depending on the layer, so only the mean of many is a prediction. A state's shares are as our DFT code divides it among the atoms, and another division would give other shares.", "caution": "Some of these results are doubtful; see the notes after them.", "zero_of_the_shifts": "The blank only adds HfO₂ to HfO₂, which should shift nothing, yet its vacuum step lies 0.41 ± 0.05 V from that of the stack with no layer, for an unknown cause. So the zero of these shifts is unsure by about that much, and those from the blank were mostly more negative than the measured ones.", "threshold_shift_of_all_cells_V": {"mean": -0.648, "standard_error": 0.07, "cells": 127, "mean_from_the_stack_with_no_layer": -0.243}, "r2SCAN": {"vacuum_step_hafnia_less_silica_eV": -0.563, "slab_gap_eV": 4.259, "highest_filled_state_shares": {"Si": 0.0, "O": 0.94, "Hf": 0.03, "Dy": 0.03}, "lowest_empty_state_shares": {"Si": 0.07, "O": 0.65, "Hf": 0.03, "Dy": 0.25}, "threshold_shift_V": -0.891, "largest_force_left_eV_per_angstrom": 0.257, "dopants": {"Dy": {"effective_coordination_number": 5.36, "oxygen_bond_angstrom": 2.271, "share_of_its_oxygens_on_Si": 0.41, "share_of_its_oxygens_on_Hf": 0.49}}, "Si_O_Si_bridges": 42, "oxygens_on_one_Si": 12, "O_O_bonds": 0}, "structure_from_the_learned_potentials": {"cell_angstrom": [10.5, 10.5, 31.0], "elements": "Si O Si O O O O O O Si O O Si O O O Si O O O Si O O O Si O O O O O Si O Si Si Si Si Si Si O O O O O Si Si O O O Si O O Si O Si Si O O Si O Si O O O O Si O O O O O Si O O O O Hf O O O O Hf O O Hf O Hf Hf O O O O O Hf O Hf O Hf O Hf Hf Hf O Hf O Hf O Hf O Hf O O Hf O O Hf O Hf O O O O O O Hf Hf Hf Hf O O O O Hf O O O O O O O O O Hf O O Dy O Dy O Dy O Dy Dy Dy O Dy O Dy O O Dy Dy O O Dy O O O O O Dy O O O O", "tags": "110101100111101110000000111110101111000111001001001010011001101110010001122221121222121211112112111212122211222112112211121112211222222211112212111111111111111111111111111111", "positions_angstrom": [[10.224, 2.842, 14.049], [8.911, 2.409, 13.181], [9.562, 9.841, 6.766], [7.277, 0.412, 13.172], [8.583, 8.67, 6.158], [0.146, 1.727, 15.138], [4.495, 1.612, 12.206], [3.155, 3.699, 8.322], [9.185, 4.072, 6.062], [3.491, 5.438, 11.743], [3.688, 0.257, 10.138], [10.428, 10.142, 12.61], [7.477, 7.808, 10.049], [2.905, 9.26, 8.054], [3.519, 8.193, 10.236], [5.677, 3.181, 10.246], [2.794, 9.487, 9.606], [1.441, 1.63, 7.757], [7.373, 2.01, 6.241], [2.531, 6.176, 7.771], [7.741, 3.559, 6.692], [5.068, 5.57, 8.051], [2.299, 7.861, 5.831], [6.284, 1.317, 8.512], [3.9, 0.208, 11.74], [1.336, 3.216, 10.155], [8.38, 6.477, 10.368], [6.548, 2.903, 12.723], [9.121, 8.592, 15.624], [8.574, 0.166, 7.783], [7.832, 9.071, 16.501], [7.752, 3.458, 8.348], [4.644, 7.977, 11.364], [6.943, 2.488, 9.449], [5.234, 3.005, 11.797], [7.688, 1.762, 12.37], [7.122, 0.737, 7.256], [2.515, 6.272, 6.154], [0.587, 4.054, 7.777], [4.808, 9.41, 12.164], [5.978, 7.48, 10.652], [3.559, 5.489, 10.166], [2.121, 0.061, 5.853], [1.067, 1.28, 6.188], [8.826, 5.887, 11.825], [4.037, 5.784, 5.677], [10.129, 0.573, 5.854], [1.317, 9.747, 10.228], [3.575, 5.255, 8.606], [0.416, 9.106, 7.278], [0.874, 2.981, 12.865], [7.108, 8.424, 6.857], [1.561, 8.011, 12.137], [5.492, 5.781, 6.491], [1.964, 9.177, 6.728], [8.058, 8.987, 10.957], [6.444, 8.803, 15.664], [1.657, 3.068, 8.493], [7.347, 8.009, 8.417], [0.86, 3.955, 11.542], [7.585, 5.356, 12.669], [6.373, 9.893, 6.698], [4.084, 6.8, 12.376], [1.923, 5.147, 12.121], [1.194, 9.514, 11.853], [0.985, 2.749, 5.479], [1.237, 5.369, 5.606], [7.814, 1.849, 10.723], [6.233, 7.219, 6.225], [6.572, 4.59, 6.165], [0.334, 4.105, 6.176], [4.329, 4.201, 12.336], [0.583, 6.825, 21.724], [2.421, 8.218, 23.7], [0.658, 3.284, 25.516], [4.17, 7.104, 23.987], [5.916, 5.698, 23.502], [0.679, 1.611, 21.781], [2.388, 4.061, 19.698], [7.674, 0.478, 25.452], [5.976, 0.124, 21.419], [4.166, 3.288, 25.514], [0.665, 0.476, 25.458], [4.164, 1.853, 23.989], [9.568, 1.384, 19.638], [0.67, 7.101, 23.994], [9.318, 5.376, 21.433], [7.662, 3.287, 25.512], [7.585, 6.87, 21.826], [7.998, 3.015, 17.986], [0.712, 9.542, 21.644], [4.219, 4.352, 21.561], [9.412, 4.437, 25.089], [1.353, 8.71, 14.746], [5.899, 5.465, 21.281], [2.408, 0.441, 23.504], [9.502, 0.136, 21.331], [5.961, 9.213, 19.941], [7.65, 2.784, 20.15], [2.412, 4.436, 25.089], [2.387, 0.194, 21.381], [5.914, 2.969, 23.694], [0.778, 8.012, 20.119], [4.163, 5.728, 25.455], [0.66, 1.851, 23.987], [4.176, 8.536, 25.516], [7.683, 8.095, 20.07], [2.36, 9.283, 19.699], [5.915, 4.438, 25.083], [7.67, 8.537, 25.513], [5.921, 8.221, 23.692], [4.18, 8.159, 20.096], [0.716, 4.326, 21.577], [9.413, 5.697, 23.508], [2.502, 5.385, 21.383], [2.302, 1.357, 19.67], [9.423, 9.689, 25.085], [9.424, 8.219, 23.7], [4.11, 1.52, 21.861], [9.408, 3.935, 19.976], [4.112, 9.562, 21.556], [0.675, 8.534, 25.521], [6.04, 4.035, 19.624], [3.243, 0.12, 17.793], [0.716, 2.894, 20.079], [7.665, 1.853, 23.983], [5.923, 9.686, 25.084], [5.813, 6.763, 19.608], [7.78, 9.556, 21.57], [5.918, 0.444, 23.502], [7.661, 5.73, 25.461], [7.67, 7.104, 23.988], [4.167, 0.478, 25.457], [2.411, 2.965, 23.704], [9.419, 0.444, 23.497], [2.406, 5.693, 23.506], [1.317, 6.276, 15.936], [7.832, 1.571, 21.831], [4.225, 6.875, 21.813], [8.801, 6.351, 19.722], [0.664, 5.726, 25.466], [2.422, 9.687, 25.089], [7.57, 4.277, 21.637], [9.412, 2.971, 23.695], [0.538, 8.251, 16.661], [4.3, 5.347, 17.277], [5.798, 3.616, 17.348], [7.902, 0.211, 16.652], [9.124, 5.039, 17.971], [6.33, 2.673, 15.457], [5.667, 7.103, 17.28], [7.532, 4.306, 14.52], [1.052, 6.768, 13.775], [9.72, 4.187, 14.79], [4.187, 2.687, 20.037], [4.326, 1.846, 17.887], [1.806, 0.228, 14.77], [0.469, 6.879, 18.388], [7.187, 5.36, 16.551], [2.145, 5.367, 17.8], [9.636, 1.627, 17.365], [6.104, 1.443, 19.959], [9.54, 6.997, 12.821], [8.641, 9.07, 12.998], [3.785, 0.261, 15.761], [2.607, 6.694, 19.808], [4.174, 8.768, 17.969], [2.454, 0.024, 12.492], [7.65, 8.188, 17.871], [5.972, 0.568, 15.27], [0.386, 3.508, 17.934], [9.951, 4.719, 11.45], [1.34, 10.428, 17.054], [9.536, 9.044, 19.798]]}, "structure_after_r2SCAN": {"cell_angstrom": [10.5, 10.5, 31.0], "elements": "Si O Si O O O O O O Si O O Si O O O Si O O O Si O O O Si O O O O O Si O Si Si Si Si Si Si O O O O O Si Si O O O Si O O Si O Si Si O O Si O Si O O O O Si O O O O O Si O O O O Hf O O O O Hf O O Hf O Hf Hf O O O O O Hf O Hf O Hf O Hf Hf Hf O Hf O Hf O Hf O Hf O O Hf O O Hf O Hf O O O O O O Hf Hf Hf Hf O O O O Hf O O O O O O O O O Hf O O Dy O Dy O Dy O Dy Dy Dy O Dy O Dy O O Dy Dy O O Dy O O O O O Dy O O O O", "tags": "110101100111101110000000111110101111000111001001001010011001101110010001122221121222121211112112111212122211222112112211121112211222222211112212111111111111111111111111111111", "positions_angstrom": [[10.36, 2.745, 13.856], [8.996, 2.437, 13.012], [9.562, 9.841, 6.766], [7.369, 0.423, 13.043], [8.583, 8.67, 6.158], [0.288, 1.608, 14.897], [4.479, 1.631, 12.172], [3.155, 3.699, 8.322], [9.185, 4.072, 6.062], [3.565, 5.472, 11.75], [3.744, 0.25, 10.115], [10.59, 10.056, 12.644], [7.605, 7.849, 10.008], [2.905, 9.26, 8.054], [3.686, 8.187, 10.194], [5.66, 3.174, 10.201], [2.885, 9.458, 9.604], [1.441, 1.63, 7.757], [7.373, 2.01, 6.241], [2.531, 6.176, 7.771], [7.741, 3.559, 6.692], [5.068, 5.57, 8.051], [2.299, 7.861, 5.831], [6.284, 1.317, 8.512], [4.001, 0.18, 11.714], [1.387, 3.215, 10.12], [8.6, 6.565, 10.203], [6.602, 2.872, 12.617], [9.374, 9.038, 15.123], [8.574, 0.166, 7.783], [8.12, 9.33, 16.12], [7.752, 3.458, 8.348], [4.803, 7.979, 11.339], [6.937, 2.498, 9.425], [5.256, 3.0, 11.762], [7.745, 1.753, 12.259], [7.122, 0.737, 7.256], [2.515, 6.272, 6.154], [0.587, 4.054, 7.777], [4.989, 9.43, 12.083], [6.161, 7.447, 10.704], [3.55, 5.501, 10.166], [2.121, 0.061, 5.853], [1.067, 1.28, 6.188], [8.893, 5.895, 11.648], [4.037, 5.784, 5.677], [10.129, 0.573, 5.854], [1.393, 9.633, 10.207], [3.575, 5.255, 8.606], [0.416, 9.106, 7.278], [0.994, 2.884, 12.693], [7.108, 8.424, 6.857], [1.527, 7.854, 12.129], [5.492, 5.781, 6.491], [1.964, 9.177, 6.728], [8.197, 9.067, 10.824], [6.704, 8.979, 15.397], [1.657, 3.068, 8.493], [7.347, 8.009, 8.417], [0.974, 3.974, 11.494], [7.595, 5.222, 12.26], [6.373, 9.893, 6.698], [4.205, 6.824, 12.351], [2.018, 5.124, 12.164], [1.281, 9.375, 11.815], [0.985, 2.749, 5.479], [1.237, 5.369, 5.606], [7.87, 1.865, 10.623], [6.233, 7.219, 6.225], [6.572, 4.59, 6.165], [0.334, 4.105, 6.176], [4.411, 4.23, 12.321], [1.157, 6.924, 21.327], [3.012, 8.329, 23.233], [1.25, 3.395, 25.048], [4.761, 7.215, 23.52], [6.507, 5.808, 23.034], [1.275, 1.731, 21.317], [2.963, 4.168, 19.207], [8.266, 0.588, 24.985], [6.602, 0.217, 20.951], [4.757, 3.399, 25.046], [1.256, 0.586, 24.991], [4.755, 1.964, 23.521], [10.076, 1.478, 19.252], [1.261, 7.212, 23.526], [9.873, 5.493, 20.928], [8.253, 3.398, 25.044], [8.186, 6.977, 21.344], [8.462, 3.138, 17.556], [1.294, 9.678, 21.258], [4.785, 4.433, 21.101], [10.004, 4.548, 24.621], [1.598, 8.342, 14.912], [6.466, 5.57, 20.836], [3.0, 0.552, 23.036], [10.072, 0.241, 20.908], [6.576, 9.315, 19.454], [8.202, 2.912, 19.714], [3.003, 4.547, 24.621], [2.983, 0.338, 20.965], [6.505, 3.08, 23.226], [1.439, 8.16, 19.813], [4.754, 5.839, 24.987], [1.251, 1.962, 23.519], [4.768, 8.647, 25.048], [8.28, 8.166, 19.588], [2.971, 9.435, 19.336], [6.506, 4.549, 24.615], [8.261, 8.648, 25.046], [6.512, 8.332, 23.224], [4.794, 8.28, 19.679], [1.298, 4.446, 21.078], [10.004, 5.808, 23.04], [3.088, 5.473, 20.945], [2.852, 1.46, 19.189], [10.014, 9.8, 24.617], [10.015, 8.33, 23.233], [4.653, 1.653, 21.387], [9.968, 4.02, 19.528], [4.735, 9.693, 21.12], [1.266, 8.644, 25.053], [6.556, 4.143, 19.224], [3.47, 0.11, 17.498], [1.259, 3.0, 19.609], [8.257, 1.964, 23.515], [6.514, 9.797, 24.616], [6.356, 6.868, 19.123], [8.387, 9.636, 21.091], [6.509, 0.555, 23.034], [8.252, 5.84, 24.993], [8.261, 7.215, 23.52], [4.758, 0.588, 24.99], [3.002, 3.076, 23.236], [10.01, 0.554, 23.03], [2.998, 5.804, 23.038], [0.644, 6.094, 15.968], [8.4, 1.66, 21.375], [4.852, 6.98, 21.369], [9.232, 6.371, 19.169], [1.255, 5.837, 24.998], [3.013, 9.797, 24.622], [8.143, 4.386, 21.196], [10.004, 3.082, 23.228], [0.357, 8.27, 16.681], [4.648, 5.536, 16.807], [6.247, 3.908, 17.009], [8.098, 0.401, 16.521], [9.685, 5.06, 17.358], [6.525, 2.835, 15.201], [6.088, 7.24, 16.855], [7.76, 4.325, 14.18], [0.877, 6.625, 13.786], [9.928, 4.115, 14.598], [4.751, 2.758, 19.572], [4.914, 1.648, 17.378], [1.794, -0.069, 14.635], [1.067, 6.948, 18.253], [7.522, 5.487, 16.137], [2.534, 5.483, 17.478], [10.011, 1.634, 17.039], [6.664, 1.559, 19.516], [9.41, 6.951, 12.811], [8.663, 9.14, 12.914], [3.782, 0.223, 15.471], [3.227, 6.824, 19.428], [4.638, 8.876, 17.574], [2.583, -0.175, 12.444], [8.315, 8.27, 17.366], [5.963, 0.801, 15.503], [0.928, 3.5, 17.526], [10.105, 4.792, 11.4], [1.448, 10.374, 16.914], [10.166, 9.087, 19.312]]}, "notes_on_the_results": {"known_limit": "Where our DFT code holds a lanthanide's 4f shell in the core, it uses pslibrary's PAW files with an added f projector. That projector was set by agreement with VASP, so a repeat in VASP isn't wholly independent. "}, "run_times": ["melt and quench of 2 cells with the learned potential PET-MAD, 64 runs (174 atoms): 2,479 to 5,408 s each on 4 vCPUs (AMD EPYC, Intel Xeon).", "r²SCAN relaxation in our DFT code, 127 runs (174 atoms): 151 to 1,354 s each on 16 vCPUs (AMD EPYC, Intel Xeon).", "HSE06 single point in our DFT code, 4 runs (174 atoms): 646 to 1,273 s each on 16 vCPUs (AMD EPYC, Intel Xeon)."]}